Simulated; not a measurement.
{"material": "amorphous SiO₂/largely crystalline HfO₂ with an oxide layer of 75% Pm and 25% Sn", "family": "dipole layers between amorphous silica and largely crystalline hafnia", "design": {"dopant": "Sn", "codopant": "Pm", "share": 75}, "added_cations_1e14_per_cm2": {"Pm": 5.44, "Sn": 1.81}, "method": "Learned potentials made this structure. NEP89 quenched the two films, and PET-MAD relaxed them, and then, with every mass set to 25 u, melted the middle of the stack at 5000 K, held it at 3200 K for 4.5 ps, cooled it to 1400 K in 9 ps and then to 100 K, and relaxed it. r²SCAN in our DFT code at 500 eV (PAW, Γ point, dipole correction) then relaxed it for up to 12 steps, towards 0.12 eV/Å. Atoms tagged 0 stayed where the potentials put them, and those tagged 2 moved as one body. The undoped stacks' and crystalline oxides' values were calculated beforehand in our DFT code, with the same PAW files. A threshold shift is the vacuum step of a blank, which is the same stack with a layer of HfO₂, less this stack's. The learned potential is poor for open 4f shells, so it melted La in place of Pm, and only the DFT relaxation tells the two apart. There Pm is trivalent, with its 4f electrons held in the core, so their levels are left out of the gap.", "check_against_measurements": "This method missed its check: for six elements, differences between mean shifts were 0.32 V off, where 0.25 was allowed and predicting no change gives 0.44. That supports a large change's direction, and not its size. The other quantities are unchecked. No measured shift was compared for Pm. No measured shift was compared for Sn.", "limits": "There is no silicon channel, gate metal or fixed charge, and the layer was put at the interface by hand. The potentials have no explicit long-range electrostatics. PET-MAD's energies favour large dipoles more than r²SCAN's do, so it probably exaggerates differences between layers. The slab's free faces can set its gap. The melt's height is fixed by an assumed volume for each oxide, which the added thickness mostly repeats.", "note": "This is one small glass. Its step scatters from glass to glass by 0.6 to 1.2 V, depending on the layer, so only the mean of many is a prediction. A state's shares are as our DFT code divides it among the atoms, and another division would give other shares.", "caution": "Some of these results are doubtful; see the notes after them.", "zero_of_the_shifts": "The blank only adds HfO₂ to HfO₂, which should shift nothing, yet its vacuum step lies 0.26 ± 0.05 V from that of the stack with no layer, for an unknown cause. So the zero of these shifts is unsure by about that much, and those from the blank were mostly more negative than the measured ones.", "threshold_shift_of_all_cells_V": {"mean": -0.425, "standard_error": 0.08, "cells": 123, "mean_from_the_stack_with_no_layer": -0.168}, "r2SCAN": {"vacuum_step_hafnia_less_silica_eV": -1.099, "slab_gap_eV": 3.718, "highest_filled_state_shares": {"Si": 0.0, "O": 0.94, "Hf": 0.03, "Pm": 0.03, "Sn": 0.0}, "lowest_empty_state_shares": {"Si": 0.02, "O": 0.59, "Hf": 0.09, "Pm": 0.04, "Sn": 0.25}, "threshold_shift_V": -0.696, "largest_force_left_eV_per_angstrom": 0.064, "dopants": {"Pm": {"effective_coordination_number": 4.95, "oxygen_bond_angstrom": 2.34, "share_of_its_oxygens_on_Si": 0.44, "share_of_its_oxygens_on_Hf": 0.63}, "Sn": {"effective_coordination_number": 4.49, "oxygen_bond_angstrom": 2.01, "share_of_its_oxygens_on_Si": 0.22, "share_of_its_oxygens_on_Hf": 0.67}}, "Si_O_Si_bridges": 41, "oxygens_on_one_Si": 14, "O_O_bonds": 0}, "structure_from_the_learned_potentials": {"cell_angstrom": [10.5, 10.5, 29.0], "elements": "Si O O Si O O Si O O O O O O O O O O O Si Si O Si O O O O Si Si O O Si O O Si Si O Si O Si Si O O O O Si Si O O O O O O O Si Si O O O Si Si Si O O Si O O O Si O O O Si O O O O Hf O O O O Hf O O O O Hf O O O O O O Hf O Hf O O Hf O O O O Hf Hf Hf Hf Hf O Hf Hf Hf Hf O Hf Hf Hf O Hf O O O O Hf O Hf O O O O O O O O O O Hf O O Hf O Hf O O O Pm O Pm O O O O O O Sn Pm Pm Pm Sn O Pm O O O O", "tags": "001001101000110110010000100110111011001001111000011011011100100101110101111211211112112222121222212212221121211121221122111221112212122211222112111111111111111111111", "positions_angstrom": [[9.808, 4.388, 6.098], [6.827, 3.411, 7.892], [7.611, 7.41, 14.393], [0.954, 9.727, 6.545], [6.502, 7.398, 5.549], [3.359, 8.562, 9.209], [1.457, 5.389, 11.317], [2.878, 5.903, 8.454], [8.741, 7.679, 9.809], [0.759, 0.532, 5.56], [5.803, 4.938, 6.101], [9.678, 7.114, 7.553], [4.842, 6.724, 10.036], [5.742, 2.049, 9.802], [9.866, 4.404, 7.713], [1.716, 6.967, 11.233], [9.77, 0.811, 12.186], [4.779, 7.23, 7.387], [6.358, 0.833, 6.533], [9.441, 9.916, 13.078], [8.28, 4.0, 5.704], [10.03, 7.358, 5.99], [0.396, 3.266, 5.605], [7.738, 0.859, 7.432], [7.966, 9.331, 12.641], [0.888, 8.255, 5.864], [6.811, 3.658, 6.295], [6.996, 8.051, 13.023], [0.914, 0.975, 18.53], [4.859, 0.7, 7.25], [10.451, 3.891, 9.186], [1.641, 7.02, 14.703], [5.008, 1.426, 12.36], [3.263, 0.778, 7.684], [5.833, 3.497, 9.175], [2.741, 4.572, 10.733], [3.914, 7.117, 8.73], [10.159, 9.804, 7.567], [2.878, 4.387, 9.124], [6.037, 6.415, 6.745], [4.265, 3.652, 8.711], [0.159, 5.065, 10.338], [7.475, 1.343, 11.346], [1.512, 3.565, 8.772], [5.847, 5.949, 11.043], [0.844, 1.93, 6.41], [7.196, 6.24, 7.903], [6.655, 10.052, 5.552], [10.175, 5.834, 5.424], [2.81, 9.659, 11.489], [6.372, 4.647, 10.205], [2.39, 1.992, 6.973], [1.368, 5.016, 12.894], [3.708, 9.884, 10.183], [7.415, 8.677, 5.947], [9.555, 10.089, 14.705], [9.591, 2.771, 10.11], [3.173, 0.675, 9.297], [9.21, 0.554, 8.079], [8.287, 7.394, 8.322], [9.002, 1.421, 10.877], [6.299, 2.237, 5.689], [8.869, 8.301, 5.302], [1.216, 5.476, 14.447], [10.222, 1.77, 7.61], [6.931, 4.06, 13.686], [0.022, 8.834, 12.576], [5.867, 1.083, 11.084], [7.6, 8.695, 7.589], [9.22, 0.299, 9.675], [2.43, 9.941, 7.213], [5.414, 4.667, 13.696], [4.145, 4.051, 18.22], [8.472, 0.511, 17.594], [6.539, 2.604, 19.171], [6.143, 9.042, 23.686], [4.596, 2.92, 19.867], [0.723, 6.465, 17.184], [2.644, 9.045, 23.688], [9.055, 2.486, 15.623], [7.797, 8.149, 17.194], [0.527, 3.147, 19.983], [4.005, 9.25, 17.368], [4.389, 6.639, 21.684], [2.01, 4.504, 15.482], [6.28, 0.938, 15.031], [4.388, 2.642, 23.26], [9.641, 6.603, 23.645], [0.891, 9.364, 21.875], [2.641, 3.79, 23.698], [3.65, 6.44, 17.065], [6.139, 1.349, 23.631], [3.189, 9.029, 15.013], [2.642, 10.479, 22.155], [0.883, 1.394, 21.675], [6.143, 10.48, 22.158], [4.387, 1.389, 21.675], [2.158, 8.003, 18.797], [9.642, 10.483, 22.161], [9.643, 9.047, 23.693], [10.079, 5.02, 20.067], [4.392, 9.362, 21.869], [7.892, 1.393, 21.679], [4.393, 7.896, 23.265], [0.79, 9.569, 19.243], [7.972, 1.128, 19.401], [0.889, 2.641, 23.265], [2.428, 2.138, 17.876], [6.136, 3.79, 23.688], [0.882, 6.337, 19.167], [6.998, 4.374, 18.146], [10.396, 3.922, 16.431], [7.894, 7.896, 23.266], [5.824, 4.936, 20.019], [6.139, 5.23, 22.164], [2.64, 5.231, 22.171], [4.397, 6.201, 19.088], [8.803, 4.658, 17.4], [0.892, 7.898, 23.27], [9.639, 1.351, 23.636], [2.563, 2.747, 19.944], [2.589, 10.15, 20.113], [4.201, 1.29, 18.683], [9.641, 5.233, 22.171], [7.894, 6.642, 21.683], [4.359, 9.788, 19.218], [9.466, 10.275, 20.077], [6.308, 10.349, 19.96], [7.892, 4.116, 21.878], [7.895, 9.364, 21.873], [2.642, 5.547, 20.015], [2.642, 6.602, 23.641], [0.921, 2.03, 16.212], [2.637, 1.348, 23.626], [0.89, 4.117, 21.883], [6.144, 6.6, 23.636], [2.369, 8.026, 16.641], [10.086, 7.853, 19.407], [4.387, 4.113, 21.873], [7.889, 2.644, 23.265], [9.639, 3.792, 23.697], [4.032, 4.351, 16.134], [1.094, 3.814, 18.132], [0.887, 6.644, 21.687], [0.583, 9.348, 17.01], [3.225, 7.93, 13.016], [9.27, 2.552, 19.54], [7.74, 8.12, 19.493], [6.888, 6.97, 11.757], [4.968, 5.382, 12.302], [6.148, 6.106, 17.8], [5.043, 5.776, 14.865], [5.303, 10.124, 10.491], [4.438, 3.49, 14.222], [7.164, 2.641, 15.078], [5.78, 7.835, 16.036], [4.153, 0.971, 14.391], [9.474, 7.535, 15.849], [10.041, 0.619, 16.41], [5.496, 8.512, 13.452], [0.268, 8.533, 10.375], [6.169, 3.68, 16.471], [10.164, 5.237, 14.888], [5.257, 7.957, 19.44], [3.536, 2.362, 16.251]]}, "structure_after_r2SCAN": {"cell_angstrom": [10.5, 10.5, 29.0], "elements": "Si O O Si O O Si O O O O O O O O O O O Si Si O Si O O O O Si Si O O Si O O Si Si O Si O Si Si O O O O Si Si O O O O O O O Si Si O O O Si Si Si O O Si O O O Si O O O Si O O O O Hf O O O O Hf O O O O Hf O O O O O O Hf O Hf O O Hf O O O O Hf Hf Hf Hf Hf O Hf Hf Hf Hf O Hf Hf Hf O Hf O O O O Hf O Hf O O O O O O O O O O Hf O O Hf O Hf O O O Pm O Pm O O O O O O Sn Pm Pm Pm Sn O Pm O O O O", "tags": "001001101000110110010000100110111011001001111000011011011100100101110101111211211112112222121222212212221121211121221122111221112212122211222112111111111111111111111", "positions_angstrom": [[9.808, 4.388, 6.098], [6.827, 3.411, 7.892], [7.41, 7.373, 14.332], [0.954, 9.727, 6.545], [6.502, 7.398, 5.549], [3.32, 8.546, 9.206], [1.393, 5.404, 11.23], [2.878, 5.903, 8.454], [8.729, 7.673, 9.806], [0.759, 0.532, 5.56], [5.803, 4.938, 6.101], [9.678, 7.114, 7.553], [4.878, 6.724, 9.974], [5.737, 1.984, 9.699], [9.866, 4.404, 7.713], [1.664, 6.984, 11.168], [9.654, 0.802, 12.204], [4.779, 7.23, 7.387], [6.358, 0.833, 6.533], [9.246, 9.847, 12.953], [8.28, 4.0, 5.704], [10.03, 7.358, 5.99], [0.396, 3.266, 5.605], [7.738, 0.859, 7.432], [7.745, 9.31, 12.558], [0.888, 8.255, 5.864], [6.811, 3.658, 6.295], [6.818, 8.007, 12.961], [0.43, 0.95, 18.244], [4.859, 0.7, 7.25], [10.445, 3.869, 9.161], [1.548, 6.973, 14.494], [4.906, 1.399, 12.218], [3.263, 0.778, 7.684], [5.826, 3.465, 9.164], [2.692, 4.579, 10.702], [3.914, 7.117, 8.73], [10.159, 9.804, 7.567], [2.869, 4.381, 9.106], [6.037, 6.415, 6.745], [4.265, 3.652, 8.711], [0.117, 5.092, 10.243], [7.424, 1.33, 11.285], [1.509, 3.546, 8.75], [5.814, 5.909, 11.0], [0.844, 1.93, 6.41], [7.196, 6.24, 7.903], [6.655, 10.052, 5.552], [10.175, 5.834, 5.424], [2.788, 9.682, 11.473], [6.364, 4.597, 10.202], [2.39, 1.992, 6.973], [1.195, 4.964, 12.76], [3.688, 9.872, 10.162], [7.415, 8.677, 5.947], [9.345, 9.911, 14.583], [9.588, 2.754, 10.095], [3.16, 0.675, 9.293], [9.21, 0.554, 8.079], [8.287, 7.394, 8.322], [8.962, 1.416, 10.861], [6.299, 2.237, 5.689], [8.869, 8.301, 5.302], [0.988, 5.471, 14.281], [10.222, 1.77, 7.61], [6.691, 3.911, 13.507], [-0.176, 8.805, 12.381], [5.826, 1.039, 11.002], [7.6, 8.695, 7.589], [9.234, 0.278, 9.674], [2.43, 9.941, 7.213], [5.2, 4.56, 13.52], [3.645, 3.859, 17.911], [8.07, 0.435, 17.232], [6.081, 2.416, 18.858], [5.712, 8.875, 23.333], [4.159, 2.744, 19.548], [0.425, 6.44, 16.896], [2.213, 8.878, 23.334], [8.747, 2.383, 15.329], [7.472, 7.981, 17.077], [0.082, 2.969, 19.603], [3.819, 9.03, 17.037], [3.958, 6.472, 21.33], [1.707, 4.436, 15.303], [5.936, 0.77, 14.854], [3.956, 2.474, 22.906], [9.21, 6.436, 23.291], [0.46, 9.197, 21.521], [2.21, 3.623, 23.344], [3.354, 6.353, 16.789], [5.707, 1.181, 23.277], [2.773, 9.208, 14.741], [2.21, 10.312, 21.801], [0.452, 1.226, 21.321], [5.712, 10.312, 21.804], [3.956, 1.222, 21.321], [1.854, 7.923, 18.514], [9.211, 10.316, 21.807], [9.212, 8.88, 23.339], [9.668, 4.894, 19.723], [3.961, 9.195, 21.515], [7.46, 1.225, 21.325], [3.962, 7.728, 22.911], [0.397, 9.465, 18.934], [7.531, 0.993, 19.039], [0.457, 2.474, 22.911], [2.064, 2.061, 17.523], [5.705, 3.623, 23.334], [0.51, 6.213, 18.869], [6.74, 4.191, 17.918], [10.044, 3.862, 16.087], [7.463, 7.728, 22.912], [5.412, 4.738, 19.702], [5.708, 5.063, 21.81], [2.209, 5.064, 21.817], [4.039, 6.056, 18.79], [8.48, 4.599, 17.054], [0.461, 7.73, 22.916], [9.208, 1.184, 23.282], [2.128, 2.603, 19.629], [2.178, 10.053, 19.769], [3.762, 1.097, 18.361], [9.21, 5.066, 21.818], [7.463, 6.474, 21.329], [3.971, 9.598, 18.896], [9.014, 10.13, 19.718], [5.913, 10.166, 19.616], [7.461, 3.948, 21.524], [7.464, 9.197, 21.519], [2.25, 5.418, 19.685], [2.21, 6.435, 23.287], [0.617, 1.947, 15.895], [2.206, 1.181, 23.272], [0.459, 3.95, 21.529], [5.713, 6.433, 23.282], [2.102, 7.975, 16.367], [9.724, 7.743, 19.103], [3.955, 3.946, 21.519], [7.458, 2.477, 22.911], [9.207, 3.625, 23.343], [3.739, 4.233, 15.877], [0.67, 3.719, 17.816], [0.456, 6.477, 21.333], [0.274, 9.272, 16.79], [3.056, 7.965, 12.925], [8.75, 2.504, 19.144], [7.393, 8.045, 19.295], [6.852, 6.906, 11.723], [4.824, 5.374, 12.172], [5.793, 5.85, 17.517], [4.858, 5.639, 14.718], [5.295, 10.066, 10.411], [4.154, 3.411, 13.967], [6.835, 2.451, 14.854], [5.564, 7.581, 15.913], [3.864, 0.883, 14.147], [9.185, 7.535, 15.767], [9.741, 0.573, 16.208], [5.278, 8.37, 13.349], [0.213, 8.491, 10.29], [5.875, 3.477, 16.278], [9.91, 5.328, 14.654], [4.961, 7.777, 19.139], [3.209, 2.223, 15.92]]}, "notes_on_the_results": {"known_limit": "Where our DFT code holds a lanthanide's 4f shell in the core, it uses pslibrary's PAW files with an added f projector. That projector was set by agreement with VASP, so a repeat in VASP isn't wholly independent. "}, "run_times": ["melt and quench of 2 cells with the learned potential PET-MAD, 64 runs (165 atoms): 2,199 to 6,314 s each on 4 vCPUs (AMD EPYC, Intel Xeon).", "r²SCAN relaxation in our DFT code, 126 runs (165 atoms): 157 to 1,215 s each on 16 vCPUs (AMD EPYC, Intel Xeon).", "HSE06 single point in our DFT code, 4 runs (165 atoms): 413 to 1,012 s each on 16 vCPUs (AMD EPYC, Intel Xeon)."]}